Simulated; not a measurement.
{"formula": "LaPdSb", "space_group": "F-43m", "property": "Bader charges", "method": {"name": "r²SCAN+rVV10, with Bader's analysis of the density", "program": "our DFT code", "known_error": "In our tests on over 100 crystals, our DFT code's and VASP's mean charges of an element differed by 0.01 e in the median, and by about 0.3 e at most, in perchlorates, where our DFT code's match a calculation with all the electrons."}, "notes": ["A Bader charge is not an oxidation state: in a salt it's usually smaller, and in an alloy it also counts how the atoms share the space.", "Our own script averages the atoms' charges, and gives any maximum of the density on a bond between two like atoms of a non-metal or metalloid to those atoms.", "The values leave out spin–orbit coupling.", "The remaining notes are on the crystal's structure and ground state.", "Without spin–orbit coupling, a narrow gap in r²SCAN+rVV10 of a compound of Sb, Te, Hg or Tl can be too wide as well as too narrow."], "caution": "The crystal's structure or ground state is in some doubt; see the notes after the results.", "values": {"mean_charges_e": {"La": 1.55, "Pd": -0.81, "Sb": -0.74}, "mean_basin_volumes_Å3": {"La": 22.3, "Pd": 22.5, "Sb": 33.7}}, "structure": {"cell": {"a": 6.798}, "sites": [["La", "4a", 0, 0, 0], ["Pd", "4c", 0.25, 0.25, 0.25], ["Sb", "4b", 0.5, 0.5, 0.5]], "relaxed_in": "r²SCAN+rVV10", "starting_structure": "a calculated one from the Alexandria database"}, "ground_state": {"method": "r²SCAN+rVV10", "program": "our DFT code", "energy_above_hull_meV_per_atom": 32, "magnetic_order": "none"}, "notes_on_the_results": {"notes": ["The remaining notes are on the crystal's structure and ground state.", "The crystal lies 32 meV per atom above another structure of this formula, one from the Materials Project in space group P6_3/mmc."]}, "run_times": {"this_property": ["Our DFT code, r²SCAN+rVV10 single point with Bader charges (3 atoms, 8×8×8 k-mesh): 7 s on 4 vCPUs (AMD EPYC)."]}}